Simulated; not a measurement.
{"formula": "K3Bi2NpS6", "space_group": "C2/m", "property": "band gap", "method": {"name": "HSE06, without phonons or spin–orbit coupling", "program": "dft", "known_error": "We have no test on such magnets, and in our tests on four magnetic dioxides of actinides HSE06 missed the measured gap by 0.3 eV on average."}, "notes": ["Whether the gap is direct is judged in the zone of the magnetic cell, which is twice as large as the crystal's primitive cell and folds its bands.", "Spin–orbit coupling, which is left out, may narrow this gap.", "In our tests on 266 insulators with bismuth, it took 0.45 eV off the gap in the median, and up to 1.7.", "HSE06 with spin–orbit coupling isn't set up here for magnets.", "The remaining notes are on the crystal's structure and ground state.", "A partly filled 5f shell has several states in r²SCAN, and a calculation can end in one that is up to 0.1 eV per atom above the lowest, with another gap and another ranking of the magnetic orders.", "The ground state's moments on neptunium are the spins alone, without the orbital moments that spin–orbit coupling brings. The real moments on neptunium, and their order, may be quite different, or they may vanish.", "r²SCAN puts the filled 5f levels of neptunium too high and the empty ones too low, so the real gap may be much wider than r²SCAN's.", "The ground state's two gaps alone don't show whether spin–orbit coupling has inverted the bands.", "r²SCAN+rVV10 can choose the wrong magnetic order, or give one to a crystal that really has none."], "caution": "The crystal's structure or ground state is in some doubt; see the notes after the results.", "structure": {"cell": {"a": 7.145, "b": 12.374, "c": 7.684, "beta": 108.04}, "sites": [["K", "2a", 0, 0, 0], ["K", "4g", 0, 0.332, 0], ["Bi", "4h", 0, 0.1665, 0.5], ["Np", "2d", 0, 0.5, 0.5], ["S", "4i", 0.2389, 0, 0.7128], ["S", "8j", 0.2367, 0.334, 0.7123]], "relaxed_in": "r²SCAN+rVV10", "starting_structure": "a calculated one from the Alexandria database"}, "values": {"band_gap_eV": 2.1, "gap_type": "indirect", "least_direct_gap_eV": 2.16, "band_gap_with_spin_orbit_eV": null}, "ground_state": {"method": "r²SCAN+rVV10", "program": "dft", "energy_above_hull_meV_per_atom": 0, "band_gap_eV": 1.13, "band_gap_with_spin_orbit_eV": 0.42, "magnetic_order": "antiferromagnetic", "kind_of_order_is_decided_in_this_method": false}, "notes_on_the_results": {"notes": ["The remaining notes are on the crystal's structure and ground state.", "Its orders lie further apart than couplings of spins could put them, mostly by their fillings of the 5f orbitals, so the order is in doubt."]}, "run_times": {"this_property": ["HSE06 single point with band energies, 2 runs (24 atoms, 12 k-points, bands at 6 k-points, spin-polarised): 11 min each on 32 vCPUs (Intel Xeon).", "PBEsol+U single point, 2 runs (24 atoms, 4 k-points, spin-polarised): 22 to 69 s each on 4 vCPUs (Intel Xeon).", "PBEsol+U search for the lowest filling of the orbitals (24 atoms, 4 k-points, spin-polarised, light settings): 3.1 min on 4 vCPUs (Intel Xeon).", "Together these used 12 vCPU-hours."]}}